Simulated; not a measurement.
{"formula": "SrThBr6", "space_group": "Pmma", "property": "point defect", "of": {"defect": "Li on Sr's site"}, "method": {"name": "HSE06 supercell at one k-point, with the atoms held where r²SCAN+rVV10 left them after a search in PBEsol, and corrected for its size", "program": "VASP 6.6.1, with our DFT code for the band gap and the permittivities, and pydefect 0.10.1 for the correction", "known_error": "Only two deep acceptors' levels were checked, which were 0.06 and 0.13 eV deeper than measured; it binds localised holes less deeply than our study in r²SCAN, by up to 2 eV in the widest gaps."}, "notes": ["Charges from +3 to −1 were calculated, in a supercell of 48 atoms whose images lie 10.2 Å apart. There, at one mean-value k-point, away from Γ, VASP relaxed 21 defect structures with PBEsol, and then, with r²SCAN+rVV10, the best at each charge that the defect held. A relaxation stops, often at its first step in the second functional, once it is predicted to gain under 4 meV more in the first or 8 meV in the second, and that gain is counted. One that runs out of steps may have up to 50 meV left. The size correction (after Kumagai and Oba) uses a static permittivity of 6.8 to 12.5 by axis.", "This Li has no valence electron left to give once the defect's charge is −1, so at +1 the further holes are on the host's atoms. Only the nearest neighbours are listed, so longer bonds may be left out.", "The remaining notes are on the crystal's structure and ground state.", "The gap of a halide in r²SCAN+rVV10 is typically 25 to 35% too narrow, by our tests.", "With spin–orbit coupling a gap in r²SCAN+rVV10 is usually too narrow, so it needn't be nearer the real one than the gap without."], "caution": "Some of these results are doubtful; see the notes after them.", "values": {"host_band_gap_eV": 3.81, "stable_charges": [1, -1], "transition_levels": [{"charges": "+1/-1", "above_valence_band_eV": 0.79, "below_conduction_band_eV": 3.03}]}, "structure": {"cell": {"a": 9.215, "b": 4.387, "c": 11.785}, "sites": [["Sr", "2e", 0.25, 0, 0.2379], ["Th", "2f", 0.25, 0.5, 0.7657], ["Br", "2e", 0.25, 0, 0.592], ["Br", "2f", 0.25, 0.5, 0.0487], ["Br", "4i", 0.0672, 0, 0.8638], ["Br", "4j", 0.0491, 0.5, 0.3483]], "relaxed_in": "r²SCAN+rVV10", "starting_structure": "a calculated one from the Materials Project"}, "ground_state": {"method": "r²SCAN+rVV10", "program": "our DFT code", "energy_above_hull_meV_per_atom": 32, "magnetic_order": "none"}, "notes_on_the_results": {"notes": ["VASP then ran HSE06 on three of the defect's structures and on the perfect cell, with the atoms held. Those are the states that were stable in r²SCAN or might become so, and the hybrid hasn't tested any other charge. The valence-band top is the perfect cell's highest level, moved by r²SCAN's step from its k-point to the true top, and the gap of 3.8 eV is HSE06's by our DFT code. These values leave out spin–orbit coupling, which narrows the ground state's gap by 0.17 eV.", "As the Fermi level rises through the gap, the defect's charge goes from +1 to −1. (+1/−1) lies 0.79 eV above the valence-band top and 3.03 eV below the conduction-band bottom. It takes more than one electron at once (negative U), and there the charge 0 lies 0.11 eV higher.", "Counting from the valence-band top, the study from r²SCAN+rVV10's energies, in the same gap, has (+1/0) unsettled at 0.16 eV; (0/−1) at 1.19 eV. That study's energy at a charge of 0 isn't plain r²SCAN's, whose self-interaction tends to spread a carrier. The trapped hole's energy is taken from its orbital, as calculated in the same structure without that carrier.", "At a charge of −1, it has 5 Br at 2.64 to 3.34 Å, where Sr had 8 Br at 3.13 to 3.16 Å (of which 3 Br are now 3.35 to 3.84 Å away), and lies 0.8 Å off the site. At a charge of +1, it has 6 Br at 2.46 to 3.33 Å, where Sr had 8 Br at 3.13 to 3.16 Å (of which 2 Br are now 4.39 to 4.42 Å away), and lies 0.8 Å off the site, and one Br atom has moved 2.9 Å off its site, and two Br have formed a bond of 2.54 Å.", "With self-interaction taken out, the study in r²SCAN traps a hole 1.19 eV from the valence-band top, at a charge of 0. Methods can differ by half an eV or more on such a carrier, even on one structure.", "At a charge of +3 at least one starting structure didn't settle, or rearranged the whole cell, and is left out. Much of the conduction-band bottom lies on Th, whose 5f levels r²SCAN+rVV10 misplaces, so the defect's levels are less sure than usual.", "HSE06 often makes so wide a gap too narrow, by a few tenths of an eV or, in the widest, by over 2 eV, so levels may lie further from one edge or both than is given, and one just inside the true gap may be missed."]}, "run_times": {"this_property": ["Our DFT code, r²SCAN single point, 2 runs (16 atoms): 13 s (24 k-points) and 20 s (84 k-points) on 4 vCPUs (AMD EPYC).", "Our DFT code, r²SCAN single point with band energies (16 atoms, 24 k-points, bands at 55 k-points): 13 s on 16 vCPUs (AMD EPYC).", "Our DFT code, r²SCAN single point with band energies (16 atoms, 24 k-points, bands at 14 k-points): 16 s on 4 vCPUs (AMD EPYC).", "Our DFT code, HSE06 single point with band energies (16 atoms, 30 k-points, bands at 1 k-point): 41 s on 32 vCPUs (AMD EPYC).", "Our DFT code, r²SCAN single point with band energies (16 atoms, 48 k-points, bands at 4 k-points): 24 s on 4 vCPUs (Intel Xeon).", "Our DFT code, r²SCAN DFPT Γ-point phonons, permittivity and Born charges with their ground state (16 atoms, 36 k-points, further k-points of its own for the field's response): 66 s on 16 vCPUs (Intel Xeon).", "pydefect, finite-size charge corrections, 36 runs: 2 to 3 s each on 4 vCPUs, summing to 78 s.", "Its runs, timed or not, include those on the perfect crystal, and the semilocal search for the defect's structures."]}}